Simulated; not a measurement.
{"formula": "CaMgAg2Au4", "space_group": "R-3m", "property": "relaxed structure and formation energy", "method": {"name": "r²SCAN", "program": "dft", "known_error": "On alloys and other crystals with few anions or none in our tests, it missed measured formation enthalpies by 0.05 eV per atom and volumes by 1.5% on average. Its competing phases and elements may have used any of our builds. Put on one zero, their energies agreed within 0.13 meV per atom in nine of ten, but about one magnetic run in fifty ended in another state."}, "notes": ["A learned potential took the relaxation's first steps, and DFT finished it. No distortion of lower symmetry was looked for, except any that an order of spins or orbitals brings, so the crystal may be unstable against one.", "The values with spin–orbit coupling rest on a further run, with no atom moved. All the others leave it out.", "The hull is built from a list of measured and predicted phases of these elements, in the same method. Most of those were relaxed by a learned potential and then loosely by DFT, which in a few left the potential's cell as it was.", "In our tests the cohesive energies of 22 transition metals missed by 0.4 eV per atom on average, and a compound carries its elements' errors in proportion.", "The states at the Fermi level are averaged over about 0.1 eV.", "A label such as Au1 counts that element's sites, in the structure's order.", "The formation energy is relative to fcc Ca, hcp Mg, fcc Ag and fcc Au.", "Our list of phases has no other structure of this formula, so none was compared."], "caution": "Some of these results are doubtful; see the notes after them.", "structure": {"cell": {"a": 4.741, "c": 23.279}, "sites": [["Ca", "3a", 0, 0, 0], ["Mg", "3b", 0, 0, 0.5], ["Ag", "6c", 0, 0, 0.2527], ["Au", "6c", 0, 0, 0.1307], ["Au", "6c", 0, 0, 0.3835]], "relaxed_in": "r²SCAN", "before_relaxation": {"source": "a calculated one from the Alexandria database", "space_group": "R-3m", "cell": {"a": 4.785, "c": 23.482}, "sites": [["Ca", "3a", 0, 0, 0], ["Mg", "3b", 0, 0, 0.5], ["Ag", "6c", 0, 0, 0.2526], ["Au", "6c", 0, 0, 0.1307], ["Au", "6c", 0, 0, 0.3832]]}}, "values": {"formation_energy_eV_per_atom": -0.406, "energy_above_hull_meV_per_atom": 67, "cohesive_energy_eV_per_atom": 3.31, "band_gap_eV": 0.0, "states_at_fermi_level_per_eV_per_atom": 0.31, "unenhanced_sommerfeld_coefficient_mJ_per_K2_per_mol_of_atoms": 0.74, "density_g_per_cm3": 11.74, "volume_Å3_per_atom": 18.88, "magnetic_order": "none", "formation_energy_with_spin_orbit_eV_per_atom": -0.396, "band_gap_with_spin_orbit_eV": 0.0, "states_at_fermi_level_with_spin_orbit_per_eV_per_atom": 0.32, "dimensions_of_bonding": 3, "is_polar": false, "nearest_neighbours_Å": {"Mg–Au": 2.71, "Ag–Au": 2.83, "Ca–Au": 2.98}, "neighbours": {"Ca": "8 Au (6 at 2.98 and 2 at 3.04 Å) and 6 Ag at 3.32 Å", "Mg": "8 Au (2 at 2.71 and 6 at 2.86 Å) [cube]", "Ag": "8 Au at 2.83 to 3.05 Å and 3 Ca at 3.32 Å", "Au1": "4 Ag (1 at 2.84 and 3 at 2.97 Å), 3 Mg at 2.86 Å, 1 Ca at 3.04 Å and 6 Au (3 at 3.21 and 3 at 3.32 Å)", "Au2": "1 Mg at 2.71 Å, 4 Ag (3 at 2.83 and 1 at 3.05 Å), 3 Ca at 2.98 Å and 3 Au at 3.32 Å"}, "shortest_distances_of_other_pairs_Å": {"Mg–Ag": 3.39}, "lowest_mixture_of_other_formulas": [{"formula": "Ca2Mg3Au9", "space_group": "C222", "share_of_atoms": 0.547, "formation_energy_eV_per_atom": -0.629, "structure_is_by_analogy": true}, {"formula": "Ag8Au", "space_group": "I4/mmm", "share_of_atoms": 0.281, "formation_energy_eV_per_atom": -0.03, "structure_is_from": "Alexandria"}, {"formula": "CaAu2", "space_group": "Imma", "share_of_atoms": 0.117, "formation_energy_eV_per_atom": -0.763, "structure_is_from": "the Materials Project"}, {"formula": "CaMgAu5", "space_group": "I-4m2", "share_of_atoms": 0.055, "formation_energy_eV_per_atom": -0.572, "structure_is_from": "our own calculations"}], "energy_above_that_mixture_meV_per_atom": 67}, "notes_on_the_results": {"notes": ["In a separate calculation of its elastic constants at 0 K, a strain lowered the structure's energy, so it came out mechanically unstable. These values are for it undistorted.", "No lower state came from starting with parallel spins."]}, "run_times": {"relaxation_and_ground_state": ["The learned potential PET-MAD, first guess at the structure, which DFT may not use (8 atoms): 12 s on 4 vCPUs (AMD EPYC).", "r²SCAN single point, 5 runs (8 atoms): from 8 s (64 k-points, spin-polarised) to 20 s (784 k-points) on 4 vCPUs, summing to 65 s.", "r²SCAN relaxation (8 atoms, 256 k-points, 4 steps): 16 s on 4 vCPUs (Intel Xeon).", "r²SCAN single point with band energies (8 atoms, 338 k-points, bands at 154 k-points): 10 s on 16 vCPUs (AMD EPYC).", "r²SCAN single point with density of states (8 atoms, 108 k-points, 864-point k-mesh for the density of states): 17 s on 4 vCPUs (AMD EPYC).", "r²SCAN+SOC single point with density of states (8 atoms, 108 k-points, 864-point k-mesh for the density of states): 15 s on 16 vCPUs (AMD EPYC).", "Together these used 14 vCPU-minutes."]}}